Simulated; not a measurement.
{"formula": "ZnRuTeO6", "space_group": "P4_2nm", "property": "Bader charges", "method": {"name": "r²SCAN, with Bader's analysis of the density", "program": "our DFT code", "known_error": "In our tests on over 100 crystals, our DFT code's and VASP's mean charges of an element differed by 0.01 e in the median, and by about 0.3 e at most, in perchlorates, where our DFT code's match a calculation with all the electrons."}, "notes": ["Sites are numbered by element in the order of the structure's list, and are given only where an element's atoms differ by 0.05 e or more.", "A Bader charge is not an oxidation state: in a salt it's usually smaller, and in an alloy it also counts how the atoms share the space.", "Our own script averages the atoms' charges, and gives any maximum of the density on a bond between two like atoms of a non-metal or metalloid to those atoms.", "The values leave out spin–orbit coupling.", "The remaining notes are on the crystal's structure and ground state.", "The magnetic orders were compared without spin–orbit coupling, which is strong on Ru, and can change which is lowest.", "r²SCAN can choose the wrong magnetic order, or give one to a crystal that really has none."], "caution": "The crystal's structure or ground state is in some doubt; see the notes after the results.", "structure": {"cell": {"a": 4.601, "c": 9.289}, "sites": [["Zn", "2a", 0, 0, 0], ["Ru", "2a", 0, 0, 0.3343], ["Te", "2a", 0, 0, 0.6668], ["O", "4c", 0.1886, 0.1886, 0.4999], ["O", "4c", 0.198, 0.198, 0.8246], ["O", "4c", 0.2016, 0.2016, 0.168]], "relaxed_in": "r²SCAN", "starting_structure": "a calculated one from the Alexandria database"}, "values": {"mean_charges_e": {"Zn": 1.45, "Ru": 1.96, "Te": 3.32, "O": -1.12}, "charges_of_unlike_sites_e": {"O1": -1.09, "O2": -1.13, "O3": -1.15}, "mean_basin_volumes_Å3": {"Zn": 8.2, "Ru": 10.7, "Te": 9.1, "O": 11.7}}, "ground_state": {"method": "r²SCAN", "program": "our DFT code", "energy_above_hull_meV_per_atom": 0, "magnetic_order": "antiferromagnetic"}, "notes_on_the_results": {"notes": ["The remaining notes are on the crystal's structure and ground state.", "Without a U, the gap in r²SCAN of a compound with moments on an open d shell can be several times too narrow."]}, "run_times": {"this_property": ["Our DFT code, r²SCAN single point with Bader charges (36 atoms, 100 k-points, spin-polarised): 48 s on 16 vCPUs (AMD EPYC)."]}}